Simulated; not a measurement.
{"formula": "Bi2ZnTiO6", "space_group": "Amm2", "property": "effective masses", "method": {"name": "r²SCAN without spin–orbit coupling or phonons, as the bare bands' conductivity masses, averaged over each edge's carriers at 300 K", "program": "The DFT code and BoltzTraP2 26.3.1"}, "notes": ["A carrier's mass is the harmonic mean over directions.", "The distance to the next band is the least at one k-point, among the states within 0.1 eV of the edge.", "Spin–orbit coupling on its heavy atoms can change the masses markedly.", "Coordinates of k are in the reciprocal axes of the conventional cell.", "The remaining notes are on the crystal's structure and ground state.", "With spin–orbit coupling a gap in r²SCAN is usually too narrow, so it needn't be nearer the real one than the gap without."], "caution": "Some of these results are doubtful; see the notes after them.", "values": {"electron_mass_mₑ": 0.5, "electron_masses_by_direction_mₑ": {"along a": 0.43, "along b": 0.52, "along c": 0.58}, "electron_density_of_states_mass_mₑ": 0.79, "effective_density_of_conduction_states_at_300_K_per_cm3": 1.8e+19, "conduction_bottom_at": "zone-boundary point k = (0, 0.5, 0.5)", "distance_to_the_next_conduction_band_eV": 1.02, "hole_mass_mₑ": 3.9, "hole_masses_by_direction_mₑ": {"along b": 2.9, "along a": 3.2, "along c": 8.7}, "hole_density_of_states_mass_mₑ": 9.1, "effective_density_of_valence_states_at_300_K_per_cm3": 6.9e+20, "valence_top_at": "zone-boundary point k = (0, 0.5, 0.5)", "distance_to_the_next_valence_band_eV": 0.08}, "structure": {"cell": {"a": 7.435, "b": 5.894, "c": 6.342}, "sites": [["Bi", "4c", 0.2314, 0, 0], ["Zn", "2a", 0, 0, 0.426], ["Ti", "2b", 0.5, 0, 0.4308], ["O", "4c", 0.2588, 0, 0.3328], ["O", "4d", 0, 0.2211, 0.0871], ["O", "4e", 0.5, 0.2475, 0.5985]], "relaxed_in": "r²SCAN", "starting_structure": "a calculated one from the Materials Project"}, "ground_state": {"method": "r²SCAN", "program": "dft", "energy_above_hull_meV_per_atom": 53, "magnetic_order": "none"}, "notes_on_the_results": {"notes": ["HSE06 puts the valence top at Γ, so the holes' masses may differ from these.", "The remaining notes are on the crystal's structure and ground state.", "Another structure of this formula, one from the Materials Project in space group Cm, lies 18 meV per atom below the crystal.", "Without spin–orbit coupling, a wide gap in r²SCAN of an oxide of Bi is typically within about 10% of the measured edge of absorption."], "on_the_method": {"known_error": "We have no test on bands as narrow as its holes', whose masses depend strongly on the functional, and whose real carriers often hop as small polarons."}}, "run_times": {"this_property": ["r²SCAN single point with band energies, 2 runs (10 atoms, 72 k-points): 8 s (bands at 41 k-points) and 13 s (bands at 80 k-points) on 4 vCPUs (AMD EPYC).", "r²SCAN single point with band energies, 4 runs (10 atoms, 72 k-points): from 8 s to 12 s (both of those: bands at 320 k-points) on 16 vCPUs (AMD EPYC), summing to 43 s.", "BoltzTraP2, band interpolation and Boltzmann transport (10 atoms, 5 bands, 621 irreducible k-points): 29 s on 4 vCPUs (AMD EPYC).", "Together these used 15 vCPU-minutes."]}}